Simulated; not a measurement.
{"formula": "RbLiTeI6", "space_group": "P312", "property": "band gap", "method": {"name": "HSE06, without phonons or spin–orbit coupling, but for the values that name the coupling", "program": "dft", "known_error": "In our tests on 150 semiconductors to which it gave 1 to 4 eV, HSE06 missed the measured gap by 0.3 eV on average, and was up to about 1 eV too narrow in ionic ones."}, "notes": ["HSE06's band edges were sought on its k-mesh, at points where the ground state's bands lie at or near their edges, and where its own levels pointed to a narrower gap. So a place that symmetry doesn't fix is usually taken from those bands, and is only rough.", "The change that spin–orbit coupling makes to the gap is from HSE06 made self-consistent with it.", "In our tests on 16 gaps under 4 eV, HSE06 with the coupling was 0.2 eV narrower than measured on average, and it can be 1 eV narrower in an ionic crystal.", "Coordinates of k are in the reciprocal axes of the conventional cell."], "values": {"band_gap_eV": 2.53, "gap_type": "indirect, but nearly direct", "valence_top_at": "near k = (0.36, 0.29, 0.39)", "conduction_bottom_at": "near k = (0.32, 0.31, 0.23)", "least_direct_gap_eV": 2.54, "least_direct_gap_at": "near k = (0.32, 0.31, 0.23)", "band_gap_with_spin_orbit_eV": 2.05, "least_direct_gap_with_spin_orbit_eV": 2.07}, "structure": {"cell": {"a": 7.612, "c": 7.787}, "sites": [["Rb", "1a", 0, 0, 0], ["Li", "1d", "1/3", "2/3", 0.5], ["Te", "1f", "2/3", "1/3", 0.5], ["I", "6l", 0.371, -0.0013, 0.7202]], "relaxed_in": "r²SCAN+rVV10", "starting_structure": "a calculated one from the Alexandria database"}, "ground_state": {"method": "r²SCAN+rVV10", "program": "dft", "energy_above_hull_meV_per_atom": 67, "band_gap_eV": 2.11, "band_gap_with_spin_orbit_eV": 1.69, "magnetic_order": "none"}, "notes_on_the_results": {"notes": ["At their nearest, the two edges' k-points lie 0.13 Å⁻¹ apart."]}, "run_times": {"this_property": ["HSE06 single point with band energies, 2 runs (9 atoms): 30 s (3×3×3 k-mesh, bands at 6 k-points) and 71 s (12 k-points, bands at 4 k-points) on 16 vCPUs.", "HSE06+SOC single point with band energies (9 atoms, 12 k-points, bands at 4 k-points): 6.0 min on 16 vCPUs (Intel Xeon).", "Together these used 2.0 vCPU-hours."]}}